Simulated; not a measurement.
{"formula": "Pd12Ga3Sn", "space_group": "P4/mmm", "property": "plasma frequency and Fermi velocity", "method": {"name": "r²SCAN", "program": "The DFT code and BoltzTraP2 26.3.1", "known_error": "In our tests on 28 metals, its plasma frequencies missed the measured ones by 13% in the median and were mostly too high, most of all in the magnets Fe and FeSn, at 1.7 and 2.6 times the measured."}, "notes": ["BoltzTraP2 interpolated the bands from 3876 irreducible k-points. The sums over the Fermi surface are at 300 K, without spin–orbit coupling. The plasma frequency is Drude's, unscreened. All electrons are taken to have one mean free path λ, which isn't calculated. Correlations that make electrons heavier are left out."], "structure": {"cell": {"a": 3.934, "c": 15.516}, "sites": [["Pd", "1a", 0, 0, 0], ["Pd", "1b", 0, 0, 0.5], ["Pd", "2g", 0, 0, 0.2455], ["Pd", "4i", 0, 0.5, 0.1224], ["Pd", "4i", 0, 0.5, 0.3683], ["Ga", "1c", 0.5, 0.5, 0], ["Ga", "2h", 0.5, 0.5, 0.2445], ["Sn", "1d", 0.5, 0.5, 0.5]], "relaxed_in": "r²SCAN", "starting_structure": "a calculated one from the Alexandria database"}, "values": {"plasma_frequency_eV": 3.93, "rms_fermi_velocity_1e5_m_per_s": 3.55, "resistivity_times_mean_free_path_1e-16_ohm_m2": 13.2, "lowest_plasma_frequency_eV": 3.52, "highest_plasma_frequency_eV": 4.12, "resistivity_times_mean_free_path_along_best_axis_1e-16_ohm_m2": 11.9, "resistivity_times_mean_free_path_along_worst_axis_1e-16_ohm_m2": 16.9}, "ground_state": {"method": "r²SCAN", "program": "dft", "energy_above_hull_meV_per_atom": 51, "magnetic_order": "none"}, "notes_on_the_results": {"notes": ["The plasma frequency is 4.12 eV in the ab plane and 3.52 along c, with a root mean square of 3.93. On their own k-mesh, these sums have 0.70 states per eV and atom at the Fermi level.", "The resistivity times λ is 11.9 × 10⁻¹⁶ Ω m² in the ab plane and 16.9 along c, with a harmonic mean of 13.2."]}, "run_times": {"this_property": ["r²SCAN single point with band energies, 18 runs (16 atoms, 196 k-points): from 18 s (bands at 44 k-points) to 82 s (bands at 646 k-points) on 16 vCPUs (Intel Xeon), summing to 15 min.", "BoltzTraP2, band interpolation and Boltzmann transport, 5 runs (16 atoms): from 4 s (14 bands, 44 irreducible k-points) to 18 s (14 bands, 1,467 irreducible k-points) on 4 vCPUs (AMD EPYC), summing to 39 s.", "BoltzTraP2, band interpolation and Boltzmann transport (16 atoms, 14 bands, 3,876 irreducible k-points): 72 s on 32 vCPUs (Intel Xeon).", "Together these used 4.8 vCPU-hours."]}}